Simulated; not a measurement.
{"compound": "Zr2(C6H15NSi)2(NMe2)4", "formula": "C20H54N6Si2Zr2", "g_per_mol": 617.3, "ligands_with_charges_guessed_from_their_bond_lengths": {"C6H15NSi": "CC[Si]([N-2])(CC)CC, bound by 1 N to 2 metal atoms in the start", "NMe2": "C[N-]C, bound by 1 N in the start"}, "crystal": "This packing is hypothetical. The start is the measured structure of Ti2(C6H15NSi)2(NMe2)4 (at 100 K, Samuel D. Cosham et al., 2011, doi:10.1021/ic2015644; COD 4327002), with its Ti replaced by Zr. A real crystal of the compound, if there is one, may pack or join in another way, which would probably make it less volatile. As it's used here, it's in P2_1/c and is made of molecules, with 2 C20H54N6Si2Zr2 in a primitive cell.", "method": "Plane-wave PAW DFT in VASP 6.6.1, at 520 eV, without spin–orbit coupling. rev-vdW-DF2 relaxed the crystal, with its cell and in its starting symmetry unless a mode at Γ proved clearly unstable, and the free molecule. r²SCAN-D4, r²SCAN+rVV10 and, in all but the dearest crystals, PBE0-D4 are single points on those structures. The compound is taken to stay this crystal and to evaporate whole: melting, other crystal forms, the loss of a ligand and decomposition weren't calculated, so a value doesn't show that it can be sublimed. Each molecule is in a cube that keeps it over 9 Å from its images, with a dipole correction. The crystal's k-mesh is 2×2×2 for its energies, in a primitive cell of 10.6×11.6×12.8 Å, and repeats over at least 10.5 Å for its relaxation. PBE0's exact exchange is cut off at 7 Å in both phases. No other size of molecule was tried in the vapour. Every method shares rev-vdW-DF2's harmonic vibrations. The crystal has no thermal expansion or disorder, which overstates the entropy of sublimation and the pressure. The gas is ideal, with one conformer and any mirror image. Above its melting point the real pressure is the liquid's, which is lower. The vibrations come from finite differences, of 0.007 Å in the gas and 0.007 Å in the crystal, in a cell of 168 atoms at one k-point, with Phonopy and no dipole–dipole correction. Imaginary modes count as real, and none as under 8 cm⁻¹. By our own approximation, each group that can turn has a weak further spring, so that its entropy tends to a free rotor's and doesn't grow without limit.", "known_errors": ["In a check against measurements, rev-vdW-DF2 met our marks for enthalpies and temperatures, but missed our mark for changes between like compounds. They're mostly halides, carbonyls, cyclopentadienyls and β-diketonates, with no amide or alkoxide. Some vibrations, single points and gases' shapes were redone after its first scores.", "On 69 measured crystals the enthalpy's mean error was 13% in rev-vdW-DF2, 13% in r²SCAN-D4, 19% in r²SCAN+rVV10 and 11% in PBE0-D4, with biases of +8%, +3%, +17% and +3%. Part of that is the measurements', as two of one compound differ by 13% on average, in the 39 that have several. In rev-vdW-DF2 the change between 92 like pairs was off by 14 kJ/mol (81% of its mean size), with the right sign in 40 of the 53 changes of 10 kJ/mol or more.", "On 29, the kelvins at which a measured pressure is reached were off by 8%, 12%, 8% and 12%, in that order of methods, and the pressures by a mean 1.0, 1.6, 1.0 and 1.7 powers of ten. For the 16 metal-organics, hypothetical packings included, log10 of the calculated pressure over the measured one averaged +1.2, +1.9, +0.1 and +2.4, and 9 M(acac)3's entropies of sublimation were 12 to 20% too high, which r²SCAN+rVV10's high enthalpies offset.", "Hypothetical packings were off by 24% in 25 enthalpies and 15% in 6 temperatures, in rev-vdW-DF2. The worst temperature, ZrBr4's, was off by -44%.", "A second DFT program, our DFT code, repeated 44 early crystals' static energies on the same structures. It differed by a mean 1.5% in r²SCAN+rVV10, but was always lower in rev-vdW-DF2: by 4 to 7% for compounds with carbon, and by up to 18% for halides.", "In small crystals, 680 eV (six tested) or finer grids (five) moved the static energies by 0.6% at most. Another 3 Å on the least vacuum and the mesh's least repeat (eleven) moved them by up to 0.3%, or 2% in SbI3. A larger cell for the vibrations moved six crystals' entropies by up to 1.6%, and their lowest optical modes by up to 7%, but in 39 whose first cell had forces of over 0.04 eV/Å it moved the entropy by up to 6%, and in 17 of those a low mode by 10 to 58%. ", "For a random 30 early molecules of over 35 atoms, a longer search of the gas's shapes, from another seed, gained at most 0.6 kJ/mol (0.3% of the static energy). "], "spin": {"net_unpaired_electrons": "0", "about": "No other spin of the crystal's own molecule was calculated. The monomer's spin was chosen separately."}, "sublimation": [{"change": "Zr2(C6H15NSi)2(NMe2)4, crystal → Zr2(C6H15NSi)2(NMe2)4, gas", "static_energy_kJ_per_mol": {"rev-vdW-DF2": 147.1, "r²SCAN-D4": 127.4, "r²SCAN+rVV10": 149.8, "PBE0-D4": 119.0, "range": "30.8 kJ/mol, 23% of their mean size"}, "enthalpy_at_298_K_kJ_per_mol": {"rev-vdW-DF2": 145.3, "r²SCAN-D4": 125.7, "r²SCAN+rVV10": 148.0, "PBE0-D4": 117.2, "range": "30.8 kJ/mol, 23% of their mean size"}, "entropy_at_298_K_and_1_bar_J_per_mol_K": 258, "zero_point_change_kJ_per_mol": -1.2}, {"change": "1/2 Zr2(C6H15NSi)2(NMe2)4, crystal → ZrC10H27N3Si (the monomer), gas", "static_energy_kJ_per_mol": {"rev-vdW-DF2": 308.7, "r²SCAN-D4": 308.1, "r²SCAN+rVV10": 325.9, "PBE0-D4": 303.1, "range": "22.8 kJ/mol, 7% of their mean size"}, "enthalpy_at_298_K_kJ_per_mol": {"rev-vdW-DF2": 306.4, "r²SCAN-D4": 305.7, "r²SCAN+rVV10": 323.5, "PBE0-D4": 300.7, "range": "22.8 kJ/mol, 7% of their mean size"}, "entropy_at_298_K_and_1_bar_J_per_mol_K": 258, "zero_point_change_kJ_per_mol": -2.2}], "vapour_pressure_over_the_crystal": {"°C": [25, 150, 200, 250], "log10_Pa": {"r²SCAN-D4": [-3.5, 2.9, 4.5, 5.8], "r²SCAN+rVV10": [-7.4, 0.2, 2.1, 3.6], "PBE0-D4": [-2.0, 4.0, 5.5, 6.7]}, "K_at_which_it_is_133_Pa_(1_Torr)": {"rev-vdW-DF2": 466, "r²SCAN-D4": 402, "r²SCAN+rVV10": 475, "PBE0-D4": 375, "range": "100 K, 23% of their mean size"}, "share_of_the_molecules_there": {"Zr2(C6H15NSi)2(NMe2)4": {"rev-vdW-DF2": 1.0, "r²SCAN-D4": 1.0, "r²SCAN+rVV10": 1.0, "PBE0-D4": 1.0}, "ZrC10H27N3Si (the monomer)": {"rev-vdW-DF2": 8.2e-19, "r²SCAN-D4": 3.7e-24, "r²SCAN+rVV10": 4.6e-20, "PBE0-D4": 2.3e-26}}}, "parts_of_the_first_static_energy_kJ_per_mol": {"parting_the_rigid_molecules_in_rev-vdW-DF2": 160.0, "their_relaxing_in_the_gas_in_rev-vdW-DF2": -13.0, "the_D4_term_of_r²SCAN-D4": 91.7, "the_D4_term_of_PBE0-D4": 139.0}, "in_rev-vdW-DF2": {"mean_bonds_Å": {"relaxed_crystal": {"Zr–N": 2.07, "Zr to Zr (bridged, and perhaps no bond)": 3.089}, "gas": {"Zr–N": 2.071, "Zr to Zr (bridged, and perhaps no bond)": 3.095}}, "crystal": {"density_g_per_cm3": 1.303, "short_contacts_between_molecules_Å": {"C···H": 2.68, "H···H": 2.15, "C···C": 3.64}, "lowest_optical_modes_at_Γ_cm-1": "25 27 28 32 35 36 40 42 42 44 49 51", "space_group": "P2_1/c", "hall_symbol": "-P 2ybc", "cell_Å_and_degrees": [10.634, 12.839, 14.816, 90.0, 128.924, 90.0], "fractional_sites": "Zr 0.8199 0.9719 0.4063; Si 0.0801 0.7661 0.5124; N 0.6833 0.9180 0.4524; N 0.6904 0.9906 0.2300; N 0.0403 0.8991 0.4954; C 0.7469 0.9017 0.5712; C 0.5144 0.8888 0.3689; C 0.7154 0.9574 0.1490; C 0.5485 0.0555 0.1782; C 0.0672 0.5930 0.6328; C 0.3341 0.7841 0.4928; C 0.7555 0.7032 0.3160; C 0.0613 0.7122 0.6226; C 0.2916 0.7366 0.5656; C 0.9339 0.6966 0.3686; H 0.6800 0.9480 0.5923; H 0.8754 0.9245 0.6329; H 0.7381 0.8188 0.5882; H 0.4957 0.8048 0.3754; H 0.4687 0.9028 0.2795; H 0.4370 0.9331 0.3817; H 0.6118 0.9108 0.0769; H 0.8250 0.9089 0.1933; H 0.7304 0.0247 0.1092; H 0.5536 0.1279 0.1394; H 0.5365 0.0801 0.2443; H 0.4346 0.0142 0.1092; H 0.9600 0.5574 0.5526; H 0.0706 0.5665 0.7052; H 0.1745 0.5599 0.6474; H 0.2498 0.7581 0.4016; H 0.4572 0.7625 0.5265; H 0.3282 0.8700 0.4924; H 0.7372 0.6793 0.3785; H 0.6775 0.6537 0.2381; H 0.7069 0.7833 0.2873; H 0.1593 0.7479 0.7073; H 0.9475 0.7416 0.6010; H 0.3800 0.7622 0.6570; H 0.3037 0.6506 0.5681; H 0.9499 0.7278 0.3068; H 0.9715 0.6141 0.3819"}, "gas": {"Zr2(C6H15NSi)2(NMe2)4": {"search": "The learned potential OrbMol-v2 relaxed 88 shaken starts, with any groups turned, and no other isomer tried. DFT relaxed the shape that it has in the crystal's start, and the potential's lowest. The second ended lower, by 6.2 kJ/mol.", "ligand_atoms_at_bonding_distance": "Zr has 4 N (×2)", "dipole_D": 0.0, "symmetry_within_0.3_Å": {"symmetry_number": 1}, "lowest_modes_cm-1": "23 25 27 35 36 42 47 50 61 62 65 66", "structure_Å": "Zr -0.651 1.318 -0.484; Zr 0.651 -1.318 0.484; Si -1.934 -1.552 -1.855; Si 1.934 1.552 1.855; N -2.418 1.996 0.363; N 0.152 2.547 -1.942; N 2.418 -1.996 -0.363; N -0.152 -2.547 1.942; N -0.725 -0.682 -0.952; N 0.725 0.682 0.952; C -3.179 3.155 -0.066; C -3.030 1.331 1.501; C 0.736 2.226 -3.229; C 0.219 3.965 -1.634; C 3.030 -1.331 -1.501; C 3.179 -3.155 0.066; C -0.736 -2.226 3.229; C -0.219 -3.965 1.634; C -3.584 -2.309 0.397; C -0.035 -3.517 -2.835; C -2.736 0.711 -3.463; C 2.736 -0.711 3.463; C 3.584 2.309 -0.397; C 0.035 3.517 2.835; C -3.592 -1.553 -0.940; C -1.399 -3.347 -2.147; C -2.197 -0.724 -3.539; C 2.197 0.724 3.539; C 3.592 1.553 0.940; C 1.399 3.347 2.147; H -4.212 2.878 -0.362; H -2.706 3.637 -0.937; H -3.264 3.916 0.740; H -3.115 2.012 2.376; H -2.429 0.461 1.815; H -4.052 0.967 1.266; H 0.214 2.749 -4.058; H 0.673 1.143 -3.422; H 1.806 2.520 -3.281; H 1.264 4.339 -1.613; H -0.221 4.175 -0.639; H -0.341 4.577 -2.372; H 3.115 -2.012 -2.376; H 2.429 -0.461 -1.815; H 4.052 -0.967 -1.266; H 4.212 -2.878 0.362; H 2.706 -3.637 0.937; H 3.264 -3.916 -0.740; H -0.214 -2.749 4.058; H -0.673 -1.143 3.422; H -1.806 -2.520 3.281; H -1.264 -4.339 1.613; H 0.221 -4.175 0.639; H 0.341 -4.577 2.372; H -3.406 -3.386 0.249; H -4.540 -2.207 0.937; H -2.785 -1.938 1.060; H 0.775 -3.074 -2.232; H -0.015 -3.023 -3.819; H 0.215 -4.579 -2.995; H -3.706 0.756 -2.942; H -2.876 1.158 -4.461; H -2.043 1.384 -2.923; H 3.706 -0.756 2.942; H 2.876 -1.158 4.461; H 2.043 -1.384 2.923; H 3.406 3.386 -0.249; H 4.540 2.207 -0.937; H 2.785 1.938 -1.060; H -0.215 4.579 2.995; H -0.775 3.074 2.232; H 0.015 3.023 3.819; H -3.881 -0.499 -0.773; H -4.363 -1.977 -1.611; H -1.402 -3.880 -1.178; H -2.191 -3.831 -2.748; H -1.242 -0.738 -4.096; H -2.896 -1.354 -4.121; H 1.242 0.738 4.096; H 2.896 1.354 4.121; H 3.881 0.499 0.773; H 4.363 1.977 1.611; H 1.402 3.880 1.178; H 2.191 3.831 2.748"}, "ZrC10H27N3Si (the monomer)": {"search": "The learned potential OrbMol-v2 relaxed 40 shaken starts, with its groups turned and its ligands swung about the metal. DFT relaxed the shape that it has in the crystal's start, and the potential's lowest. The second ended lower, by 1.0 kJ/mol.", "net_unpaired_electrons": 0, "ligand_atoms_at_bonding_distance": "Zr has 3 N", "dipole_D": 4.42, "symmetry_within_0.3_Å": {"symmetry_number": 1, "is_chiral": true}, "lowest_modes_cm-1": "14 29 33 38 53 58 69 73 93 96 105 131", "structure_Å": "Zr 0.598 -0.461 1.177; Si -0.736 1.626 -1.347; N -0.039 0.814 0.000; N 2.098 -1.486 0.184; N -1.021 -1.645 1.694; C 2.639 -1.184 -1.134; C 2.590 -2.769 0.663; C -2.412 -1.433 1.320; C -0.845 -2.949 2.315; C 1.738 3.004 -1.923; C -2.777 2.850 0.286; C -1.296 -0.921 -2.585; C 0.604 2.192 -2.565; C -1.710 3.149 -0.776; C -1.911 0.448 -2.260; H 2.253 -0.220 -1.492; H 2.363 -1.966 -1.873; H 3.747 -1.134 -1.111; H 2.302 -3.603 -0.009; H 2.195 -3.003 1.667; H 3.697 -2.775 0.738; H -2.764 -2.211 0.611; H -2.533 -0.451 0.844; H -3.077 -1.477 2.208; H 0.205 -3.118 2.610; H -1.135 -3.776 1.635; H -1.461 -3.047 3.232; H 1.359 3.934 -1.470; H 2.515 3.286 -2.651; H 2.225 2.429 -1.119; H -3.546 2.159 -0.098; H -3.297 3.761 0.623; H -2.326 2.375 1.172; H -0.413 -0.822 -3.238; H -2.010 -1.587 -3.097; H -0.962 -1.430 -1.666; H 1.021 1.297 -3.064; H 0.119 2.782 -3.365; H -0.991 3.891 -0.384; H -2.175 3.619 -1.664; H -2.820 0.310 -1.646; H -2.248 0.946 -3.189"}}}, "run_times": ["r²SCAN single point on a molecule, to choose its spin, in VASP (84 atoms): 68 s on 32 vCPUs (AMD EPYC).", "rev-vdW-DF2 relaxation of a crystal and its cell in VASP (168 atoms): 962 s on 16 vCPUs (AMD EPYC).", "rev-vdW-DF2 force constants of a crystal by finite differences in VASP, 3 runs (168 atoms): 4,717 to 5,022 s each on 16 vCPUs (AMD EPYC).", "phonons and free energies from the force constants, in Phonopy (168 atoms): 8 s on 4 vCPUs (AMD EPYC).", "single points on a crystal, up to r²SCAN+rVV10, in VASP (168 atoms): 932 s on 16 vCPUs (AMD EPYC).", "single points on a crystal, up to PBE0, in VASP (168 atoms): 4,291 s on 32 vCPUs (AMD EPYC).", "rev-vdW-DF2 single point on a molecule in its crystal's shape, in VASP (84 atoms): 210 s on 32 vCPUs (AMD EPYC).", "a search of a molecule's shapes, with the learned potential OrbMol-v2, 3 runs (42 to 84 atoms): 155 to 742 s each on 8 vCPUs (AMD EPYC, Intel Xeon).", "rev-vdW-DF2 relaxation of a molecule in VASP, 2 runs (84 atoms): 855 to 1,114 s each on 32 vCPUs (AMD EPYC).", "rev-vdW-DF2 force constants of a molecule by finite differences in VASP, 12 runs (84 atoms): 1,137 to 2,148 s each on 32 vCPUs (AMD EPYC, Intel Xeon).", "single points on a molecule, up to r²SCAN+rVV10, in VASP (84 atoms): 790 s on 32 vCPUs (AMD EPYC).", "single points on a molecule, up to PBE0, in VASP (84 atoms): 385 s on 32 vCPUs (AMD EPYC).", "r²SCAN single point on a molecule, to choose its spin, in VASP, 2 runs (42 atoms): 59 to 104 s each on 16 vCPUs (AMD EPYC).", "rev-vdW-DF2 relaxation of a molecule in VASP, 2 runs (42 atoms): 944 to 1,596 s each on 16 vCPUs (AMD EPYC).", "rev-vdW-DF2 force constants of a molecule by finite differences in VASP, 6 runs (42 atoms): 1,658 to 2,538 s each on 16 vCPUs (AMD EPYC, Intel Xeon).", "single points on a molecule, up to r²SCAN+rVV10, in VASP (42 atoms): 314 s on 16 vCPUs (Intel Xeon).", "single points on a molecule, up to PBE0, in VASP (42 atoms): 359 s on 16 vCPUs (AMD EPYC)."]}